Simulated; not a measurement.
{"formula": "Eu3TiO6", "space_group": "Cmc2_1", "property": "electric field gradients and quadrupole couplings", "method": {"name": "r²SCAN", "program": "dft", "known_error": "In our tests on 74 crystals, none a known magnet or with a U, 83 quadrupole couplings lay typically 10% from the measured ones, but small ones can be far off, and in four salts with nearly degenerate d orbitals Fe's Mössbauer splittings were mostly 1.6 to 3 times too large."}, "notes": ["The gradients are for atoms at rest. Vzz is the tensor's principal value of largest size. A coupling is the size of eQVzz/h, for the isotope's tabulated quadrupole moment Q (Stone, IAEA, INDC(NDS)-0833, 2021). A site's number counts its element's sites in the structure's order.", "Spin–orbit coupling is left out, which can move the gradients at and beside Eu. In our tests it moved some heavy elements' by next to nothing, and Bi's in Bi₂Se₃ by over half.", "The gradients are those of the magnetic state, whose order, uneven filling of the orbitals or slight distortion can give a site a gradient or an asymmetry that the structure's symmetry forbids. Where it makes a site's atoms differ, the largest is given. An NQR line leaves out the hyperfine field of that order, which would split it.", "The remaining notes are on the crystal's structure and ground state.", "r²SCAN can make the volume of a compound of divalent Eu 5% too small. It also binds trivalent Eu too weakly, by about 0.6 eV for each Eu atom beyond its usual error, in our test against measurement.", "r²SCAN can choose the wrong magnetic order in a metal."], "caution": "Some of these results are doubtful; see the notes after them.", "structure": {"cell": {"a": 9.162, "b": 11.585, "c": 5.614}, "sites": [["Eu", "4a", 0, 0.101, 0], ["Eu", "8b", 0.1958, 0.3973, 0.032], ["Ti", "4a", 0, 0.3059, 0.5712], ["O", "4a", 0, 0.2885, 0.2439], ["O", "4a", 0, 0.4528, 0.6884], ["O", "8b", 0.151, 0.2403, 0.7293], ["O", "8b", 0.1598, 0.013, 0.268]], "relaxed_in": "r²SCAN", "starting_structure": "a guess, made by putting other elements into another crystal's structure, and relaxing or resizing it with learned potentials"}, "values": {"sites": {"Eu1": {"Vzz_1e21_V_per_m2": null}, "Eu2": {"Vzz_1e21_V_per_m2": null}, "Ti": {"Vzz_1e21_V_per_m2": -5.35, "asymmetry": 0.25, "Vzz_axis": "towards a neighbouring O", "isotope": "49Ti", "quadrupole_coupling_size_MHz": 32.0, "highest_NQR_line_MHz": 6.8}, "O1": {"Vzz_1e21_V_per_m2": -0.25, "asymmetry": 0.97, "isotope": "17O", "quadrupole_coupling_size_MHz": 0.157, "highest_NQR_line_MHz": 0.042}, "O2": {"Vzz_1e21_V_per_m2": -1.03, "asymmetry": 0.57, "isotope": "17O", "quadrupole_coupling_size_MHz": 0.639, "highest_NQR_line_MHz": 0.181}, "O3": {"Vzz_1e21_V_per_m2": 0.71, "asymmetry": 0.65, "isotope": "17O", "quadrupole_coupling_size_MHz": 0.438, "highest_NQR_line_MHz": 0.123}, "O4": {"Vzz_1e21_V_per_m2": 0.43, "asymmetry": 0.71, "isotope": "17O", "quadrupole_coupling_size_MHz": 0.266, "highest_NQR_line_MHz": 0.074}}}, "ground_state": {"method": "r²SCAN", "program": "dft", "energy_above_hull_meV_per_atom": 0, "magnetic_order": "ferromagnetic", "kind_of_order_is_decided_in_this_method": false}, "notes_on_the_results": {"notes": ["In 10²¹ V/m², Vzz comes out as −4.87 (asymmetry 0.71) at Eu1 and −10.0 (asymmetry 0.66) at Eu2. That isn't given as a value, since the f shell isn't half full, and this calculation can't be relied on for which of its orbitals are filled.", "At O1, O2, O3 and O4, a coarser mesh of k-points may change the gradient by up to a quarter, or by 0.04 × 10²¹ V/m² where it is small.", "Where the asymmetry is near 1, Vzz's sign and axis say little.", "The remaining notes are on the crystal's structure and ground state.", "Its Eu has a moment of about 6 μB, which marks it as trivalent, or nearly so. The real trivalent ion has no moment in its ground state, since its orbital moment, which is left out here, cancels its spin. r²SCAN also puts its one empty majority-spin 4f level at or just above the Fermi level, which closes any real gap or makes it far too narrow.", "The magnetic order is undecided, since the lowest states are too close to rank with confidence.", "r²SCAN puts europium's filled 4f states too high, which often closes a gap, and then makes its magnetic order unreliable. In that functional the crystal's electrons nearly fill whole bands, so the real one may well be a semiconductor."]}, "run_times": {"this_property": ["r²SCAN single point with electric field gradients, 2 runs (20 atoms, spin-polarised): 2.7 min (288 k-points) and 7.2 min (686 k-points) on 16 vCPUs (AMD EPYC)."]}}